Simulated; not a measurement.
{"formula": "Cs2NaSmCl6", "space_group": "Fm-3m", "property": "shifts of the vibrations at Γ with pressure", "method": {"name": "harmonic modes at Γ, from force constants by displacements in r²SCAN+rVV10, in cells with 2% less and more volume, with the shape and atoms relaxed", "program": "Our DFT code, with our own scripts for the modes and their slopes", "known_error": "In our tests on 14 insulators without moments, half of 62 measured slopes, all under 10 cm⁻¹ per GPa, were met within 0.4, and nine in ten within 1.1."}, "notes": ["A Grüneisen parameter is −d ln ν/d ln V, and a slope is that times the frequency over the bulk modulus, both at zero pressure and 0 K.", "A line whose frequency is imaginary or zero is given no shift.", "Under 50 cm⁻¹ neither a Grüneisen parameter nor a slope counts as a value, since a small error in the forces can change them much.", "In our tests, two codes' Grüneisen parameters differed by up to 0.15 for lines above 170 cm⁻¹, and mostly by up to 0.4 for those from 90 to 150, and none under 90 was compared. For a line near 90 cm⁻¹ that pressure softens fast, they were −5.9 and −4.4.", "Polar modes are taken at their transverse frequencies.", "A negative frequency is an imaginary one.", "Our tests of these vibrations against measurement had no crystal with a partly filled 4f shell in the core.", "The remaining notes are on the crystal's structure and ground state.", "Sm is calculated as trivalent, with its 4f electrons held in the core, so their moment and levels are left out. Its PAW file is pslibrary's, regenerated with an added f projector that was set by agreement with VASP.", "Sm's empty 4f level may really lie below the conduction band, and narrow the gap.", "The gap in r²SCAN+rVV10 is usually too narrow, unless a real 4f level lies inside it."], "caution": "Some of these results are doubtful; see the notes after them.", "structure": {"cell": {"a": 10.742}, "sites": [["Cs", "8c", 0.25, 0.25, 0.25], ["Na", "4a", 0, 0, 0], ["Sm", "4b", 0.5, 0.5, 0.5], ["Cl", "24e", 0.2511, 0, 0]], "relaxed_in": "r²SCAN+rVV10", "starting_structure": "a calculated one from the Materials Project"}, "values": {"highest_mode_slope_cm-1_per_GPa": 14.1, "highest_mode_gruneisen_parameter": 1.15, "least_gruneisen_parameter_of_modes_from_50_cm-1": -0.1, "modes": [{"frequency_cm-1": -10, "symmetry": "T1g", "allowed_in": "neither Raman nor infrared", "gruneisen_parameter": null, "slope_cm-1_per_GPa": null, "kinetic_energy_and_motion": "Cl 100%; turns SmCl₆ groups"}, {"frequency_cm-1": 44, "symmetry": "T2g", "allowed_in": "Raman", "gruneisen_parameter": null, "slope_cm-1_per_GPa": null, "kinetic_energy_and_motion": "Cs 100%"}, {"frequency_cm-1": 51, "symmetry": "T1u", "allowed_in": "infrared", "gruneisen_parameter": 3.3, "slope_cm-1_per_GPa": 7.0, "kinetic_energy_and_motion": "Cs 59%, Cl 22%, Sm 17%"}, {"frequency_cm-1": 70, "symmetry": "T2u", "allowed_in": "neither Raman nor infrared", "gruneisen_parameter": 1.1, "slope_cm-1_per_GPa": 3.2, "kinetic_energy_and_motion": "Cl 100%; bends SmCl₆ groups"}, {"frequency_cm-1": 95, "symmetry": "T1u", "allowed_in": "infrared", "gruneisen_parameter": -0.1, "slope_cm-1_per_GPa": -0.2, "kinetic_energy_and_motion": "Cl 67%, Sm 27%; bends SmCl₆ groups"}, {"frequency_cm-1": 117, "symmetry": "T2g", "allowed_in": "Raman", "gruneisen_parameter": 0.9, "slope_cm-1_per_GPa": 4.3, "kinetic_energy_and_motion": "Cl 100%; bends SmCl₆ groups"}, {"frequency_cm-1": 189, "symmetry": "T1u", "allowed_in": "infrared", "gruneisen_parameter": 2.04, "slope_cm-1_per_GPa": 16.1, "kinetic_energy_and_motion": "Na 81%, Sm 18%"}, {"frequency_cm-1": 241, "symmetry": "Eg", "allowed_in": "Raman", "gruneisen_parameter": 1.51, "slope_cm-1_per_GPa": 15.2, "kinetic_energy_and_motion": "Cl 100%; stretches Sm–Cl antisymmetrically"}, {"frequency_cm-1": 262, "symmetry": "T1u", "allowed_in": "infrared", "gruneisen_parameter": 1.86, "slope_cm-1_per_GPa": 20.3, "kinetic_energy_and_motion": "Cl 77%; stretches Sm–Cl antisymmetrically"}, {"frequency_cm-1": 295, "symmetry": "A1g", "allowed_in": "Raman", "gruneisen_parameter": 1.15, "slope_cm-1_per_GPa": 14.1, "kinetic_energy_and_motion": "Cl 100%; stretches Sm–Cl symmetrically"}], "bulk_modulus_GPa": 24}, "ground_state": {"method": "r²SCAN+rVV10", "program": "our DFT code", "energy_above_hull_meV_per_atom": 0, "magnetic_order_without_4f_moments": "none"}, "notes_on_the_results": {"notes": ["The lowest frequency is too near zero to tell whether the crystal would distort, since for such a vibration a real one under 21 cm⁻¹ can't be told from an imaginary one.", "Its harmonic spectrum, by frozen waves, leaves it unsettled whether any mode is imaginary. The lowest came out at 10i cm⁻¹ at Γ."]}, "run_times": {"this_property": ["Our DFT code, r²SCAN+rVV10 relaxation in a fixed cell, 3 runs (10 atoms, 5×5×5 k-mesh): from 6 s (2 steps) to 12 s (3 steps) on 16 vCPUs (AMD EPYC), summing to 27 s.", "Our DFT code, r²SCAN+rVV10 finite-difference Γ-point phonons with their ground state, 3 runs (10 atoms, 3×3×3 k-mesh): 5.1 to 6.2 min each on 16 vCPUs (Intel Xeon), summing to 17 min.", "Together these used 4.6 vCPU-hours."]}}